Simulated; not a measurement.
{"property": "capture of carriers at a defect's level", "host": "α-Al₂O₃", "formula": "Al2O3", "space_group": "R-3c", "defect": "Hf on a site of Al next to Zr on a site of Al", "symbol": "Hf_Al–Zr_Al", "level": "(0/-1)", "series": ["Capture at the levels of Hf_Al–Zr_Al in α-Al₂O₃", "Capture at the (0/-1) level of Hf_Al in α-Al₂O₃, alone and with a neighbouring defect", "Capture at the (0/-1) level of Zr_Al in α-Al₂O₃, alone and with a neighbouring defect"], "method": "Every value is calculated by DFT, and not measured, in our plane-wave PAW DFT code. Each is under its method's name: the screened hybrid HSE06; DD-r²SCAN, which is r²SCAN with a share of 1/ε∞ = 0.322 of unscreened exact exchange; the middle-range hybrid HISS; or plain r²SCAN, whose gap is too narrow. The cell has 190 sites, on r²SCAN's lattice, with one mean-value k-point and smooth cutoffs centred on 510 eV (HSE06 and HISS) and 540 eV (DD-r²SCAN and r²SCAN). Each charge's start came from a search of many sites, shapes and spins in r²SCAN and HSE06, on an earlier build. HSE06 relaxed those starts. To find two states that a downhill path joins, one charge's structure is then given the other charge and relaxed. Each method relaxed both states at those spins, and followed each along the line through the minima, with closed shells kept unpolarised. Lower electronic states were searched for at both minima's structures, and not at the other points. The points take a looser SCF tolerance than the default, which moved a test's energy by under 0.2 meV. Where the carrier leaves its orbital on the defect, the difference of the two curves is extended as a straight line. Levels have Kumagai and Oba's correction (Phys. Rev. B 89, 195205), and count from that method's own band edges. The ions beyond the cell are added, as a second vibration that a point charge displaces, to the relaxation energies, Huang–Rhys factors, light, barriers and cross-sections. Cross-sections follow Alkauskas, Yan and Van de Walle (Phys. Rev. B 90, 075202), on each method's anharmonic curves. All take HSE06's electron–phonon coupling with the bands within 26 meV of the edge, uncorrected for the cell's charge, and a point charge's Sommerfeld factor at HSE06's harmonic mean mass. That analysis is by our own code. There is no spin–orbit coupling, dispersion term, vibrational entropy or narrowing of the gap by vibrations.", "lab_check": {"result": "This kind missed most of the marks that were set before it was compared with measurements. Only its levels passed. The figures are HSE06's, mostly for Si, Ge and GaN, and no gate oxide or silicon nitride was checked.", "levels": "Passed in HSE06 and DD-r²SCAN, and missed in the other two. 55 of 57 were found, and missed by 0.13 eV on average (10% of the gap), and by up to 0.67. DD-r²SCAN's missed by 0.13, HISS's by 0.18 and r²SCAN's by 0.28. Differences within a host missed by 0.14 eV, which is 90% of their mean size, though those over 0.2 eV had the right sign in 93% of pairs. The only three in oxides (Ga₂O₃ and ZnO) were all about 0.4 eV too shallow (34 to 71% of their depth). HSE06's gaps of GaN and AlN are 8% too narrow, and the other hybrids' 5 to 16% too wide. Oxides' gaps may be further off.", "relaxation_energies": "Missed. 20 were too large by 0.17 eV on average (53% of the measured mean), as an offset and not a factor, and the other hybrids' were larger still. In GaN about 0.07 eV of that comes from how the measured ones are defined. Changes within a host were good to 28%, and those over 0.1 eV had the right sign in 96% of pairs. Ten phonon energies were 37% too low, largely as they leave out the ions beyond the cell.", "light": "Missed. All 16 energies were too low, by 0.45 eV on average (17%; DD-r²SCAN's missed by 12% and HISS's by 11%) and by up to 1.3 in ZnO, though changes over 0.2 eV within a host all had the right sign. Ten widths in GaN were within 11% on average, but their order was unreliable.", "cross_sections": "Missed badly. 30 of 44 got a value. The 16 that release under three times their relaxation energy were off by a median factor of 10, and by up to 10⁵. The other 14 were off by a median factor of about 6,000, and by up to 10¹⁰ or more, nearly all too low, as were all 7 at attractive centres.", "barriers": "Missed. The cross-sections' own had a value for only 11, which missed by 0.02 eV on average, or as much as their size. Of the 16 classical barriers on the curves, 8 were under 0.1 eV, and the rest were 0.12 to 2.3 eV. So a high barrier or a small cross-section here doesn't show that the real capture is slow."}, "known_error": "A random sample, of 69 levels of 25 defects, was repeated in HSE06 in a cell about twice as large, at one k-point. In gaps over 2 eV the levels moved by 0.3% of the gap on average, the relaxation energies by 1.5% of their mean and the barriers by 5% of theirs. In narrower gaps those were 1.3%, 7% and 27%, the last mostly in a few cases. Cross-sections typically moved under twofold, but at worst by over 10⁵ (in Ge). By the later, fuller set of those repeats, about one in nine distances between the minima, and one in seven Huang–Rhys factors, moved by 10% or more. Searching 26 crossings in all coordinates changed their barriers by about 20% of their mean, and lowered 5 by over 0.1 eV. In a small cell, VASP's HSE06 repeated 172 sums of the two relaxation energies to 0.3% of their mean in the wider gaps, and to 0.5% in the narrower. In one more it ended in another electronic state, and was 55% higher. A barrier that rests on an extended curve is rough. Searching 61 defects again, with three times the random moves, found a lower state at 7 of their 183 stable charges (4%).", "definitions": "Q is the mass-weighted distance along the straight line from the higher charge's minimum (x = 0) to the lower's (x = 1). A charge's relaxation energy is its energy at the other's structure above its own minimum. Its phonon energy is from the cell's curvature along Q about that minimum, and its Huang–Rhys factor counts the phonons in its relaxation. A barrier on the curves is the least classical energy at which the two states meet, with the carrier at its band's edge. Tunnelling or a crossing off the line can make a real activation energy far lower, and a repulsive centre's field adds to it. Marcus's is (released − λ)²/4λ, for the mean relaxation energy λ, where the two are within twofold. A capture is inverted if it releases more than the final charge's relaxation energy. Light's energies are vertical ones, between the level and that band's edge. They're given where they lie in the gap and both charges keep the carrier on the defect, and don't show that it glows. A width is at half height, for a Gaussian. It takes one vibration along the line for all those in the cell, and so is narrower than they would give wherever soft and stiff ones both take part. A cross-section is for direct capture by many phonons alone, into one final structure, and is the coefficient over √(3kT/m), with the density-of-states mass. It leaves out capture through excited or hydrogen-like states, other vibrations, Auger capture and light, so a real one can be far larger. The carrier is taken to be in its band, though many oxides trap holes by themselves. A host's atom between the sites, with an empty site beside it, has sometimes just swung aside by about 1 Å, with its bonds whole. A small v is a vacancy.", "notes_with_values_in_HSE06_unless_they_name_another_method": ["Some of these results are doubtful; see the notes after them."], "band_gap_eV": {"HSE06": 8.11, "DD-r²SCAN": 10.15, "HISS": 9.45, "r²SCAN": 7.15}, "level_above_valence_band_eV": {"HSE06": 6.79, "DD-r²SCAN": 7.89, "HISS": 7.55, "r²SCAN": 5.93}, "distance_between_the_minima_u½Å": {"HSE06": 1.6, "DD-r²SCAN": 1.61, "HISS": 1.58, "r²SCAN": 1.67}, "longest_move_of_an_atom_Å": {"HSE06": 0.11, "DD-r²SCAN": 0.11, "HISS": 0.11, "r²SCAN": 0.11}, "part_of_each_relaxation_energy_from_ions_beyond_the_cell_eV": 0.39, "states": [{"charge": 0, "net_spin_μB": 0, "structure_in_HSE06": "One Hf lies on a 6-fold site of Al, with 6 O at 2.00 to 2.17 Å. One Zr lies on a 6-fold site of Al, with 6 O at 2.01 to 2.19 Å. Those two atoms are 2.66 Å apart.", "relaxation_energy_eV": {"HSE06": 1.07, "DD-r²SCAN": 1.13, "HISS": 1.12, "r²SCAN": 1.06}, "phonon_energy_meV": {"HSE06": 47, "DD-r²SCAN": 49, "HISS": 49, "r²SCAN": 45}, "Huang_Rhys_factor": {"HSE06": 18.0, "DD-r²SCAN": 19.0, "HISS": 18.0, "r²SCAN": 18.0}}, {"charge": -1, "net_spin_μB": 1, "structure_in_HSE06": "One Hf lies on a 6-fold site of Al, with 6 O at 2.06 to 2.21 Å and 1 Zr at 2.56 Å. One Zr lies on a 6-fold site of Al, with 6 O at 2.08 to 2.23 Å and 1 Hf at 2.56 Å. Those two atoms are 2.56 Å apart.", "relaxation_energy_eV": {"HSE06": 1.04, "DD-r²SCAN": 1.1, "HISS": 1.08, "r²SCAN": 1.04}, "phonon_energy_meV": {"HSE06": 46, "DD-r²SCAN": 48, "HISS": 48, "r²SCAN": 44}, "Huang_Rhys_factor": {"HSE06": 18.0, "DD-r²SCAN": 18.0, "HISS": 18.0, "r²SCAN": 18.0}}], "electron_capture": {"reaction": "Hf_Al–Zr_Al(0) + e⁻ → Hf_Al–Zr_Al(-1)", "centre": "neutral", "energy_released_eV": {"HSE06": 1.33, "DD-r²SCAN": 2.26, "HISS": 1.9, "r²SCAN": 1.22}, "barrier_on_the_curves_eV": {"HSE06": 0.02, "r²SCAN": 0.01}, "Marcus's_barrier_eV": {"HSE06": 0.02, "DD-r²SCAN": 0.29, "HISS": 0.15, "r²SCAN": 0.01}, "emitted_light_eV": {"HSE06": 0.29, "DD-r²SCAN": 1.16, "HISS": 0.81, "r²SCAN": 0.19}, "its_width_at_0_K_eV": {"DD-r²SCAN": 0.65, "HISS": 0.64}, "absorbed_light_that_frees_the_carrier_eV": {"HSE06": 2.39, "DD-r²SCAN": 3.39, "HISS": 3.01, "r²SCAN": 2.28}, "doubts_on_the_cross_section": "The coupling along the line is very weak, as it is where symmetry forbids it, so other vibrations, or a band just past the edge, may carry the capture.", "direct_multiphonon_cross_section_at_300_K_cm²": {"HSE06": 2e-17, "DD-r²SCAN": 9e-20, "HISS": 1.4e-18, "r²SCAN": 2.7e-17}, "its_range_among_the_hybrids_in_decades": 2.3, "in_HSE06": {"coupling_eV_per_u½Å": 0.0031, "coupling_taken_at": "Hf_Al–Zr_Al(-1)", "Sommerfeld_factor_at_300_K": 1.0, "coefficient_at_300_K_cm³_per_s": 3.7e-10, "cross_section_cm²": {"150 K": 2.7e-17, "450 K": 1.7e-17}, "its_activation_energy_near_300_K_eV": -0.01}}, "hole_capture": {"reaction": "Hf_Al–Zr_Al(-1) + h⁺ → Hf_Al–Zr_Al(0)", "centre": "attractive", "energy_released_eV": {"HSE06": 6.79, "DD-r²SCAN": 7.89, "HISS": 7.55, "r²SCAN": 5.93}, "barrier_rests_on_an_extended_curve_in": "HSE06, DD-r²SCAN, HISS and r²SCAN", "barrier_on_the_curves_eV": {"HSE06": "over 2.5", "DD-r²SCAN": "over 2.5", "HISS": "over 2.5", "r²SCAN": "over 2.5"}, "Marcus's_barrier_eV": {"HSE06": "over 2.5", "DD-r²SCAN": "over 2.5", "HISS": "over 2.5", "r²SCAN": "over 2.5"}, "emitted_light_eV": {"HSE06": 5.72, "DD-r²SCAN": 6.76, "HISS": 6.43, "r²SCAN": 4.87}, "its_width_at_0_K_eV": {"HSE06": 0.64, "DD-r²SCAN": 0.66, "HISS": 0.66, "r²SCAN": 0.63}, "absorbed_light_that_frees_the_carrier_eV": {"HSE06": 7.83, "DD-r²SCAN": 8.99, "HISS": 8.63, "r²SCAN": 6.96}, "doubts_on_the_cross_section": "In HSE06 the capture releases over three times its relaxation energy, where one vibration gives far too little, and other routes usually take over. An attractive centre often captures much faster through its hydrogen-like states.", "direct_multiphonon_cross_section_at_300_K_cm²": {"HSE06": "under 1e-24", "DD-r²SCAN": "under 1e-24", "HISS": "under 1e-24", "r²SCAN": "under 1e-24"}, "in_HSE06": {"coupling_eV_per_u½Å": 0.0071, "coupling_taken_at": "Hf_Al–Zr_Al(0)", "Sommerfeld_factor_at_300_K": 15.0}}, "agreement_between_methods": {"the_level_lies": {"in the gap's upper half": "HSE06, DD-r²SCAN, HISS and r²SCAN"}, "the_lower_barrier_on_the_curves_is": {"the electron's": "HSE06, DD-r²SCAN, HISS and r²SCAN"}, "the_electron's_capture_is": {"inverted": "HSE06, DD-r²SCAN, HISS and r²SCAN"}, "the_hole's_capture_is": {"inverted": "HSE06, DD-r²SCAN, HISS and r²SCAN"}, "range_of_λ_among_the_hybrids_as_percent_of_its_mean": 6}, "atoms_in_HSE06": {"orbital_that_takes_the_carrier": "By Löwdin's projections at x = 0.5 and one k-point, which can make like atoms differ, it has 49% on Zr1 (mostly d) and 33% on Hf1 (mostly d), and 0% on the half of the atoms that is furthest from the defect.", "bonds_and_near_distances_that_change_most_Å_from_0_to_-1": ["Hf1–Zr1 2.66 → 2.56", "O2–Zr1 2.006 → 2.083", "O1–Hf1 1.995 → 2.057", "O5–Hf1 2.097 → 2.147", "O6–Zr1 2.117 → 2.165", "O2–Al1 2.008 → 1.962", "Al2–O11 1.902 → 1.942"], "columns": "atom | place at x = 0, in Å from the defect's middle | move to x = 1, in Å | moments at x = 0 and 1, in μB | Bader charges likewise", "nearest_atoms": ["Hf1 | 0.06 -1.30 0.27 | -0.04 0.04 -0.05 | 0.00 0.29 | 2.23 1.97", "Zr1 | -0.06 1.30 -0.27 | 0.05 -0.04 0.05 | 0.00 0.39 | 2.05 1.73", "O1 | 1.86 -1.47 1.13 | 0.00 -0.01 -0.01 | 0.00 0.02 | -1.62 -1.66", "O2 | -1.88 1.46 -1.11 | -0.01 0.01 0.01 | 0.00 0.03 | -1.63 -1.67", "O3 | -0.87 0.18 1.36 | -0.01 0.00 0.05 | 0.00 0.03 | -1.58 -1.60", "O4 | 0.89 -0.24 -1.33 | 0.01 -0.01 -0.05 | 0.00 0.04 | -1.58 -1.61", "O5 | -1.04 -2.85 1.15 | -0.02 0.00 0.01 | 0.00 0.01 | -1.66 -1.68", "O6 | 1.07 2.87 -1.14 | 0.02 0.01 -0.02 | 0.00 0.01 | -1.66 -1.69", "O7 | -1.51 -1.41 -1.14 | -0.04 -0.07 -0.05 | 0.00 0.03 | -1.65 -1.66", "O8 | 1.52 1.40 1.17 | 0.05 0.07 0.07 | 0.00 0.03 | -1.65 -1.67", "O9 | 0.82 -2.74 -1.17 | 0.01 -0.01 -0.03 | 0.00 0.00 | -1.66 -1.68", "O10 | -0.82 2.72 1.22 | -0.01 0.00 0.03 | 0.00 0.00 | -1.67 -1.68", "Al1 | -2.44 2.78 0.29 | 0.03 -0.02 -0.01 | 0.00 0.01 | 2.58 2.59", "Al2 | -2.45 -0.05 -1.98 | 0.03 0.00 0.03 | 0.00 0.02 | 2.59 2.59", "O11 | -3.13 -1.27 -3.26 | 0.00 0.00 -0.01 | 0.00 0.00 | -1.73 -1.73"]}, "curves_in_HSE06": {"columns": "x | Q in u½Å | the cell's energy in eV above its own minimum, of Hf_Al–Zr_Al(0) | of Hf_Al–Zr_Al(-1). Brackets mark a point that the curve leaves out, as one charge's electrons are changing their state there or before it, and a dash one that wasn't obtained.", "points": ["-1.97 | -3.16 | 2.599 | –", "-1.44 | -2.31 | 1.400 | –", "-0.94 | -1.51 | 0.601 | (2.364)", "-0.46 | -0.73 | 0.140 | 1.356", "0.00 | 0.00 | 0.000 | 0.645", "0.25 | 0.40 | 0.042 | 0.364", "0.50 | 0.80 | 0.168 | 0.162", "0.75 | 1.20 | 0.378 | 0.041", "1.00 | 1.60 | 0.672 | 0.000", "1.46 | 2.35 | 1.437 | 0.141", "1.96 | 3.14 | 2.558 | 0.596", "2.48 | 3.98 | (4.010) | 1.313", "3.21 | 5.15 | – | 2.769"]}, "host_crystal": {"primitive_cell_Å": ["-4.7596 0.0000 0.0000", "2.3798 -4.1219 0.0000", "-2.3798 1.3740 4.3321"], "supercell_matrix": [[-2, -3, -1], [0, 2, -1], [3, 0, -1]], "nearest_image_Å": 12.7, "means_over_directions_in_r²SCAN": {"optical_permittivity": 3.1, "static_permittivity": 10.1, "mean_longitudinal_optical_phonon_meV": 108}, "masses_of_one_band_and_valley_in_HSE06": {"electron": {"density_of_states": 0.38, "harmonic_mean": 0.38}, "hole": {"density_of_states": 2.1, "harmonic_mean": 0.9}}}, "notes_on_the_results": {"notes_with_values_in_HSE06_unless_they_name_another_method": ["At its own structure Hf_Al–Zr_Al(0) has a lower electronic state than the one whose values are given: by 0.02 eV in HSE06 (net spin 0 μB), 0.07 eV in DD-r²SCAN (net spin 0 μB), 0.03 eV in HISS (net spin 0 μB) and 0.07 eV in r²SCAN (net spin 0 μB).", "At the other charge's structure Hf_Al–Zr_Al(0) has a lower electronic state than the one whose values are given: by 0.18 eV in HSE06 (net spin 2 μB), 0.29 eV in DD-r²SCAN (net spin 2 μB), 0.19 eV in HISS (net spin 2 μB) and 0.26 eV in r²SCAN (net spin 2 μB)."]}, "run_times": ["HSE06 relaxation and search for lower electronic states in our DFT code, 3 runs (190 atoms): 32 to 306 s each on one H100.", "HSE06 in our DFT code: both charges' relaxations, the points of both curves, and the searches for lower electronic states (190 atoms): 489 s on one H100.", "HSE06 relaxation of the perfect supercell, and band edges in the primitive cell, in our DFT code (190 atoms): 22 s on one H200.", "HSE06 electron–phonon couplings with the band edges in our DFT code (190 atoms): 123 s on one H100.", "DD-r²SCAN in our DFT code: both charges' relaxations, the points of both curves, and the searches for lower electronic states (190 atoms): 563 s on one H100.", "DD-r²SCAN relaxation of the perfect supercell, and band edges in the primitive cell, in our DFT code (190 atoms): 14 s on one H200.", "HISS in our DFT code: both charges' relaxations, the points of both curves, and the searches for lower electronic states (190 atoms): 679 s on one H100.", "HISS relaxation of the perfect supercell, and band edges in the primitive cell, in our DFT code (190 atoms): 28 s on one H200.", "r²SCAN in our DFT code: both charges' relaxations, the points of both curves, and the searches for lower electronic states (190 atoms): 1,330 s on 32 vCPUs (Intel Xeon 6975P-C).", "r²SCAN relaxation of the perfect supercell, and band edges in the primitive cell, in our DFT code (190 atoms): 12 s on 32 vCPUs (AMD EPYC)."]}